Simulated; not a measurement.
{"property": "XPS core-level shifts at a defect", "host": "β-Ga₂O₃", "formula": "Ga2O3", "space_group": "C2/m", "defect": "In on a site of Ga next to a vacancy of O", "symbol": "In_Ga–v_O(0)", "charge": 0, "series": ["Core-level shifts of In in β-Ga₂O₃", "Core-level shifts of the host's atoms around a guest on a site of Ga next to a vacancy of O in β-Ga₂O₃"], "method": "Every value is calculated by DFT, and not measured, in the plane-wave PAW program VASP 6.6.1. The cell has 170 sites, on a lattice from r²SCAN in our DFT code, with one mean-value k-point, a cutoff of 410 eV, a finer grid for the density than usual and the PAW files Ga_d_GW, In_d and O. The start is the lowest state of this charge in an earlier search of many sites, shapes and spins, in r²SCAN and HSE06. Its relaxation is in the meta-GGA r²SCAN, as a closed shell. That state's bonds, charges and core levels are used to choose at most three atoms, within 5.5 Å of the defect. On that structure, r²SCAN, the screened hybrid HSE06 and the GGA PBEsol give each one's binding energy as the difference of two total energies (ΔSCF), without and with a whole core hole. Its electron leaves the cell, the valence electrons relax, and the atoms and the other core electrons are held. The hole has no spin, and there is no spin–orbit coupling. Such an energy holds a constant of the PAW file, so only its shift is given, from a reference in the same supercell. Our own code aligns each cell with the perfect one by its far atoms' core levels, and takes out the potential of a charged defect's images, as Kumagai and Oba's point charges (Phys. Rev. B 89, 195205) in the crystal's calculated static permittivity. Bader charges are from critic2, with the smooth valence density summed in the whole density's basins, so they can differ from all-electron ones. The warm-ups start from neutral atoms' density, which in a charged cell draws a harmless warning from VASP's mixer (BRMIX).", "definitions": "A positive shift is to a higher binding energy. It's that between two peaks of one sample, with one Fermi level, in the limit of few defects. A defect that moves the Fermi level also moves all the peaks together, which isn't counted. A charged defect's own potential is counted, with no screening by free carriers or by a nearby defect of the other sign. The initial-state part is from the Kohn–Sham core level in the ground state, and the screening part is the rest, which is negative where the electrons screen the hole better than at the reference. The final state is the one that an SCF with a closed shell reached, and there are no satellites, widths or intensities. Few atoms lie beside a dilute defect, so a shift doesn't show that its peak could be seen. A small v is a vacancy.", "lab_check": "This method missed its lab check, whose mark was a mean miss of 25%. On 36 shifts of a host's atom with one or two known bonds changed, r²SCAN's mean miss was 0.63 eV, or 56% of the measured shifts' mean size (59% in HSE06 and 52% in PBEsol). Of the 34 that were measured at 0.3 eV or more, it gave 33 the right sign and 1 almost no shift, but it gave the smaller shift of Si–H in silicon the wrong sign. All are lines of O, C, Si, Ge or As, so no metal's line was checked, and none was measured at a lone defect in a bulk crystal. They are of the same bond at a surface, at an interface or in a film, where its strain, screening and charge differ. Our shift was too large in 13 of the 14 where our defect was charged (mostly O–H), and too small in 15 of the 22 where it was neutral. On 6 shifts between two forms of a guest, mostly in heavily doped or implanted samples, r²SCAN's mean miss was 2.55 eV (89%), with every sign right. Most of that miss is from two shifts in SiO₂ between forms of opposite charge, which it made about 2.5 times too large.", "known_error": "In our tests in r²SCAN, a cell about twice as large moved 35 shifts at 16 charged defects by a mean 0.02 eV (1.5% of their mean size) and at most 0.08, and 12 shifts at 6 neutral ones by a mean 0.04 eV (6%) and at most 0.15, at a deep defect in silicon. A cutoff of 600 eV with harder PAW files for the light elements moved 20 shifts by a mean 0.01 eV (0.7%). Like atoms' core levels in the perfect cells differ by up to 0.04 eV, and mostly by under 0.01, so a shift of under 0.1 eV means little. Searching 61 defects again, with three times the random moves, found a lower state at 7 of their 183 stable charges (4%).", "lines": [{"line": "In 3d", "atom": "In1", "which": "the defect's own In", "neighbours_in_r²SCAN": "3 O at 2.06 to 2.12 Å and 1 Ga at 2.56 Å", "Bader_charge_in_r²SCAN_e": 1.26, "against": "the line of In_Ga(0) in the same crystal", "shift_eV": {"r²SCAN": -0.01, "HSE06": -0.01, "PBEsol": 0.0}, "agreement_between_methods": "The three methods agree that it's within 0.1 eV of zero. They span 0.01 eV.", "parts_in_r²SCAN_eV": {"initial_state": 0.49, "screening": -0.5}, "alignment_and_images_included_in_r²SCAN_eV": -0.04, "reference_sites_in_r²SCAN": [{"neighbours": "6 O at 2.07 to 2.20 Å", "Bader_charge_e": 1.97}]}, {"line": "O 1s", "atom": "O4", "which": "the O whose bonds the defect changes most, or one of several such, which is on or near a site of its own, 2.1 Å from the nearest part of the defect", "neighbours_in_r²SCAN": "2 Ga at 1.90 to 1.91 Å and 1 In at 2.08 Å", "Bader_charge_in_r²SCAN_e": -1.29, "against": "the line of O on the same kind of site in the perfect crystal", "shift_eV": {"r²SCAN": -0.71, "HSE06": -0.72, "PBEsol": -0.66}, "shift_from_the_mean_line_of_all_its_sites_eV": {"r²SCAN": -0.93, "HSE06": -0.95, "PBEsol": -0.88}, "agreement_between_methods": "The three methods agree on the sign. They span 0.06 eV, or 9% of their mean size.", "parts_in_r²SCAN_eV": {"initial_state": -0.51, "screening": -0.2}, "alignment_and_images_included_in_r²SCAN_eV": 0.03, "reference_sites_in_r²SCAN": [{"share": 0.33, "neighbours": "4 Ga at 1.87 to 2.08 Å", "Bader_charge_e": -1.31, "shift_from_the_mean_eV": 0.1}, {"share": 0.33, "neighbours": "3 Ga at 1.84 to 1.94 Å", "Bader_charge_e": -1.3, "shift_from_the_mean_eV": 0.12}, {"is_this_atom's": true, "share": 0.33, "neighbours": "3 Ga at 1.84 to 1.94 Å", "Bader_charge_e": -1.3, "shift_from_the_mean_eV": -0.22}]}, {"line": "Ga 2p", "atom": "Ga2", "which": "the Ga whose bonds the defect changes most, or one of several such, which is on or near a site of its own, 1.7 Å from the nearest part of the defect", "neighbours_in_r²SCAN": "3 O at 1.86 to 1.91 Å and 1 In at 2.56 Å", "Bader_charge_in_r²SCAN_e": 1.4, "against": "the line of Ga on the same kind of site in the perfect crystal", "shift_eV": {"r²SCAN": -0.35, "HSE06": -0.35, "PBEsol": -0.3}, "shift_from_the_mean_line_of_all_its_sites_eV": {"r²SCAN": -0.31, "HSE06": -0.3, "PBEsol": -0.23}, "agreement_between_methods": "The three methods agree on the sign. They span 0.05 eV, or 15% of their mean size.", "parts_in_r²SCAN_eV": {"initial_state": 0.18, "screening": -0.53}, "alignment_and_images_included_in_r²SCAN_eV": 0.03, "reference_sites_in_r²SCAN": [{"is_this_atom's": true, "share": 0.5, "neighbours": "4 O at 1.84 to 1.87 Å", "Bader_charge_e": 1.91, "shift_from_the_mean_eV": 0.04}, {"share": 0.5, "neighbours": "6 O at 1.94 to 2.08 Å", "Bader_charge_e": 2.0, "shift_from_the_mean_eV": -0.04}]}], "structure_in_r²SCAN": {"shape": "One In lies 0.43 Å from a 4-fold site of Ga, with 3 O at 2.06 to 2.12 Å and 1 Ga at 2.56 Å. A 3-fold site of O is empty, 1.41 Å from the In. The empty site of O is of kind 2 of 3, which has 3 Ga at 1.84 to 1.94 Å in the perfect crystal. The site of Ga that holds In is of kind 1 of 2, which has 4 O at 1.84 to 1.87 Å in the perfect crystal.", "largest_force_eV_per_Å": 0.03, "triplet_above_the_closed_shell_at_this_structure_and_k_point_eV": 3.09, "nearest_and_most_shifted_atoms": {"columns": "atom, x, y and z (Å from the defect's middle), Bader charge (e), and initial-state shift (eV; Ga 2p, In 3d and O 1s) from its own site in the perfect crystal, or for one of the defect's own atoms from its reference", "rows": ["In1 -0.386 0.579 -0.115 +1.26 +0.49", "Ga2 -0.565 -1.974 -0.168 +1.40 +0.18", "O3 0.433 2.455 0.144 -1.28 -0.31", "O4 -1.107 0.934 -2.032 -1.29 -0.51", "Ga5 2.448 -0.592 0.486 +1.87 +0.56", "O6 -2.004 0.939 1.214 -1.30 -0.43", "O7 -0.195 -0.571 2.776 -1.31 +0.16", "O8 2.574 0.902 -0.705 -1.30 +0.34", "O9 2.608 -2.072 -0.708 -1.29 +0.28", "O10 2.134 0.895 1.843 -1.31 +0.20", "O11 2.136 -2.064 1.840 -1.31 +0.23", "O12 -1.079 -2.103 -1.961 -1.29 -0.17", "O13 0.381 -3.554 0.116 -1.29 +0.01", "O14 -1.950 -2.115 1.141 -1.31 -0.20", "O15 1.166 -0.580 -2.760 -1.31 +0.07", "Ga16 -0.751 -0.580 -3.147 +1.99 -0.16"]}, "references": {"In_Ga(0)": "One In lies on a 6-fold site of Ga, with 6 O at 2.07 to 2.20 Å. The site of Ga that holds In is of kind 2 of 2, which has 6 O at 1.94 to 2.07 Å in the perfect crystal."}, "primitive_cell_Å": ["0.0000 3.0398 0.0000", "-1.3888 0.0000 5.6410", "6.1283 -1.5199 0.0022"], "supercell_matrix": [[-2, -2, -1], [-4, 1, 0], [1, -1, -2]], "nearest_image_Å": 12.6}, "run_times": ["r²SCAN relaxation in VASP, with core levels and a triplet's single point, 2 runs (169 to 170 atoms): 1,558 to 1,770 s each on 16 vCPUs (Intel Xeon).", "r²SCAN relaxation of the perfect cell in VASP, with core levels (170 atoms): 1,010 s on 16 vCPUs (AMD EPYC).", "r²SCAN single point in VASP, and its Bader charges in critic2, 3 runs (169 to 170 atoms): 614 to 818 s each on 16 vCPUs (AMD EPYC).", "r²SCAN single points without a core hole and with each, in VASP, from a semilocal warm-up, 4 runs (169 to 170 atoms): 1,236 to 2,901 s each on 16 vCPUs (AMD EPYC).", "HSE06 single point without a core hole, in VASP, from a semilocal warm-up, 3 runs (169 to 170 atoms): 2,408 to 2,979 s each on 16 vCPUs (AMD EPYC).", "HSE06 single point with a core hole, in VASP, from a semilocal warm-up, 9 runs (169 to 170 atoms): 2,048 to 3,400 s each on 16 vCPUs (AMD EPYC, Intel Xeon).", "PBEsol single points without a core hole and with each, in VASP, from a semilocal warm-up, 4 runs (169 to 170 atoms): 679 to 1,462 s each on 16 vCPUs (AMD EPYC, Intel Xeon).", "PBEsol single point without a core hole, in VASP, from a semilocal warm-up (170 atoms): 371 s on 16 vCPUs (AMD EPYC)."]}